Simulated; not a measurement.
{"formula": "YPdAu2", "space_group": "Fmmm", "property": "Mössbauer parameters", "of": {"nucleus": "197Au"}, "method": {"name": "r²SCAN", "program": "dft", "known_error": "Those of linear gold(I) were 11 to 38% too small, and those of square-planar gold(III) up to 1.9 mm/s off, most of all where the measured one is near zero."}, "notes": ["Spin–orbit coupling is left out, which can move the gradients at and beside Au. In our tests it moved some heavy elements' by next to nothing, and Bi's in Bi₂Se₃ by over half.", "The line was fitted to shifts from −1.47 to +2.45 mm/s, so one outside that range may be further off."], "structure": {"cell": {"a": 5.656, "b": 6.074, "c": 8.753}, "sites": [["Y", "4a", 0, 0, 0], ["Pd", "4b", 0, 0, 0.5], ["Au", "8f", 0.25, 0.25, 0.25]], "relaxed_in": "r²SCAN", "starting_structure": "a calculated one from the Alexandria database"}, "values": {"sites": {"Au": {"isomer_shift_mm_per_s": null, "quadrupole_splitting_mm_per_s": -0.87, "Vzz_1e21_V_per_m2": -7.96, "asymmetry": 0.4, "Vzz_axis": "along a (towards a neighbouring Au)"}}}, "ground_state": {"method": "r²SCAN", "program": "dft", "energy_above_hull_meV_per_atom": 27, "magnetic_order": "none"}, "notes_on_the_results": {"notes": ["The parameters are for atoms at rest. Velocities are for the γ ray of 77.3 keV. The splitting has the sign of eQVzz, for the ground level's tabulated quadrupole moment Q of +547 mb (Stone, IAEA, INDC(NDS)-0833, 2021).", "At Au the isomer shift comes out as +3.13 mm/s.", "By Löwdin's projections in the DFT code, Au's d orbitals hold 9.65 electrons, and dxy + dx²−y² − (dxz + dyz)/2 − dz² is +0.02, with z along the axis of Vzz. These counts move charge from anions to cations, so they compare only between sites with like neighbours, and to about 0.03 electron. A positive imbalance makes Vzz more positive, but uneven p orbitals, which aren't counted, often outweigh it.", "The isomer shift is against a source in Pt, from the density at the nucleus by a straight line that is fitted to the measured shifts of 12 sites. It misses those by nearly a fifth of their range, so the shift isn't given as a value."]}, "run_times": {"this_property": ["r²SCAN single point with electric field gradients (4 atoms, 16,000 k-points): 3.8 min on 16 vCPUs (Intel Xeon).", "r²SCAN single point with electric field gradients on a coarser k-mesh as a check (4 atoms, 5,400 k-points): 1.8 min on 4 vCPUs (Intel Xeon).", "r²SCAN single point (4 atoms, 3,072 k-points): 60 s on 4 vCPUs (Intel Xeon).", "Together these used 71 vCPU-minutes."]}}